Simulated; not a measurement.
{"formula": "Mn5Si3", "space_group": "P6_3/mcm", "property": "phonon-limited electrical resistivity", "method": {"name": "An attempt at harmonic phonons and their coupling to the electrons by linear response in r²SCAN, without spin–orbit coupling, and then at the Boltzmann equation, whose result our own script scales to the converged plasma energy", "program": "dft", "known_error": "In our tests it gave 0.35 to 1.6 times the measured resistivities of 37 compounds, and typically 0.85 times."}, "notes": ["Spin fluctuations are left out, and if they are strong here they would add to the resistivity.", "The remaining notes are on the crystal's structure and ground state.", "r²SCAN can give a metal moments that are too large, or that the real one lacks, and can choose the wrong order.", "r²SCAN's large moments on Mn made several metals' volumes over 5% too large in our tests."], "caution": "Some of these results are doubtful; see the notes after them.", "structure": {"cell": {"a": 6.961, "c": 4.822}, "sites": [["Mn", "4d", "1/3", "2/3", 0], ["Mn", "6g", 0.2429, 0, 0.25], ["Si", "6g", 0.5999, 0, 0.25]], "relaxed_in": "r²SCAN", "starting_structure": "a measured one from the Crystallography Open Database"}, "values": {"resistivity_300K_microohm_cm": null}, "ground_state": {"method": "r²SCAN", "program": "dft", "energy_above_hull_meV_per_atom": 0, "magnetic_order": "ferromagnetic"}, "notes_on_the_results": {"notes": ["No value is given. The ground state has moments, which a run in PBEsol didn't keep, and this calculation is of the crystal without them.", "The run's numbers follow all the same. They may be far off.", "The DFT code relaxed the crystal again in r²SCAN, where its volume is 13.6% smaller and its cell's proportions change by 2%. Linear response gave its harmonic phonons and their coupling to the electrons, on a mesh that stands for a supercell 13 Å wide. The electrons' smearing of 0.4 eV, with which the phonons were calculated, can hide a weak charge-density wave. For the sums over the Fermi surface, the phonons and their coupling were interpolated onto a much denser mesh.", "By the Boltzmann equation, phonons give a perfect crystal 26.2 μΩ cm at 300 K, as the inverse of its mean conductivity. It is 82.9 in the plane of a and b, and 11.1 along c.", "Carriers, in r²SCAN: a plasma energy of 2.94 eV, 0.71 states per eV per atom at the Fermi level, and a root mean square speed of 0.23 × 10⁶ m/s. The plasma energy is a root mean square over directions. It is 1.65 in the plane of a and b, and 4.52 along c.", "Scattering: λ = 0.21, and λ_tr = 0.21 with each collision counted by how much it turns the current. Half of λ_tr comes from phonons under 31.4 meV. The lifetime, by Drude's formula, is 21.6 fs.", "In μΩ cm, the resistivity is 1207 λ_tr over the square of the plasma energy in eV, times 0.86 for how fully 300 K excites the phonons, and times 1.05 for the rest: the current favours the states that scatter least, and the bands change within kT of the Fermi level. With only the temperature and the phonons' excitation changed, as in Ziman's formula, it rises by 0.427% per K at 300 K, and falls to 1.7 μΩ cm at 77 K, where that formula errs high. Half of the resistivity at 77 K comes from phonons under 27.0 meV.", "The mean free path, weighted by the current, is 5.51 nm. A square wire 8 nm wide along c, the best of three directions at right angles, would have 14.2 μΩ cm, if its walls scatter every electron diffusely. Wires in other directions may differ: in our two tests on cubic metals, they gave up to 7% more in NiAl, and about twice as much in ReO₃.", "By Drude's formula, the resistivity is scaled from the plasma energy on the Fermi surface's mesh to the converged one. The mean free path isn't scaled, and its change with the mesh isn't given. With an eighth of the points on the mesh for the Fermi surface, the resistivity comes out within 1%, and the wire's differs by 1%. The full mesh's density of states is within 3% of the converged one. The phonons' own mesh wasn't refined. At q = (0, 0, 0.5) and q = (0.5, 0, 0.5) in the reciprocal axes of the cell that is given, where a distortion would double the primitive cell, the phonons are merely interpolated, so an instability there could be missed."]}, "run_times": {"this_property": ["r²SCAN single point, 2 runs (16 atoms): 10 s (80 k-points) and 21 s (704 k-points) on 4 vCPUs (AMD EPYC).", "r²SCAN relaxation, 2 runs (16 atoms): 9 s (288 k-points, 2 steps) and 14 s (216 k-points, 6 steps) on 16 vCPUs (AMD EPYC).", "r²SCAN DFPT electron–phonon coupling with its ground state, Boltzmann resistivity and Eliashberg equations (16 atoms, 96 k-points, 12-point q-mesh, 2,592-point fine k- and q-mesh): 4.9 h on 60 vCPUs (Intel Xeon).", "Together these used 292 vCPU-hours."]}}